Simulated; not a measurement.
{"formula": "Sc6Sn2P", "space_group": "P-62m", "property": "Mössbauer parameters", "of": {"nucleus": "119Sn"}, "method": {"name": "r²SCAN", "program": "dft", "known_error": "In our tests its isomer shifts missed 27 measured ones by 0.12 mm/s on average, and its splittings were typically a quarter off, and too large for tin(II)."}, "notes": ["The parameters are for atoms at rest. Velocities are for the γ ray of 23.87 keV. The splitting has the sign of eQVzz, for the excited level's tabulated quadrupole moment Q of −132 mb (Stone, IAEA, INDC(NDS)-0833, 2021).", "The hyperfine field rests on the calculated magnetic order, leaves out its orbital and dipolar parts, and isn't given as a value. At Sb in Pd₂MnSb it was 15% too large (Phys. Rev. C 13, OSTI 7362589).", "The isomer shift is against CaSnO₃ or SnO₂, from the density at the nucleus by a straight line that is fitted to the measured shifts of 27 sites. How well it ranks similar crystals hasn't been tested.", "Spin–orbit coupling is left out, which can move the gradients at and beside Sn. In our tests it moved some heavy elements' by next to nothing, and Bi's in Bi₂Se₃ by over half.", "The gradients are those of the magnetic state, whose order, uneven filling of the orbitals or slight distortion can give a site a gradient or an asymmetry that the structure's symmetry forbids.", "The remaining notes are on the crystal's structure and ground state.", "r²SCAN can give a metal moments that are too large, or that the real one lacks, and can choose the wrong order."], "values": {"sites": {"Sn": {"isomer_shift_mm_per_s": 1.77, "quadrupole_splitting_mm_per_s": -0.92, "Vzz_1e21_V_per_m2": 11.0, "asymmetry": 0, "Vzz_axis": "along c", "contact_hyperfine_field_T": null}}}, "structure": {"cell": {"a": 7.666, "c": 3.861}, "sites": [["Sc", "3f", 0.2444, 0, 0], ["Sc", "3g", 0.6054, 0, 0.5], ["Sn", "2c", "1/3", "2/3", 0], ["P", "1b", 0, 0, 0.5]], "relaxed_in": "r²SCAN", "starting_structure": "a calculated one from the Alexandria database"}, "ground_state": {"method": "r²SCAN", "program": "dft", "energy_above_hull_meV_per_atom": 32, "magnetic_order": "ferromagnetic"}, "notes_on_the_results": {"notes": ["At Sn the calculation gives a contact hyperfine field of −6.4 T, counted as positive along the crystal's net spin moment.", "By Löwdin's projections, Sn's valence shell holds 1.42 s and 3.48 p electrons, of which the p orbital along the axis of Vzz holds 1.06 electrons, and the two across it 1.21 each on average. These counts move charge from anions to cations, so they compare only between sites with like neighbours, and to about 0.03 electron. In our tests an imbalance of under 0.2 electron followed the gradient poorly. In a few test crystals an s electron was worth about +3.6 mm/s of shift, and a p electron −0.4."]}, "run_times": {"this_property": ["r²SCAN single point with electric field gradients, 2 runs (9 atoms, spin-polarised): 54 s (1,377 k-points) and 94 s (2,541 k-points) on 16 vCPUs (AMD EPYC).", "r²SCAN single point (9 atoms, 624 k-points, spin-polarised): 2.1 min on 4 vCPUs (AMD EPYC).", "Together these used 48 vCPU-minutes."]}}